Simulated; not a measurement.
{"formula": "Y3Sc2Al3O12", "space_group": "Ia-3d", "property": "the gap and the moments in HISS, a hybrid with two range separations", "method": {"name": "a middle-range hybrid, starting from the crystal as relaxed in r²SCAN", "program": "dft", "run_in": "HISS", "in_general": "HISS has exact exchange only at middle range (Lucero et al., 2012). Spin–orbit coupling and zero-point motion are left out. Allowing for those, in our tests it usually beat HSE06 in main-group semiconductors above 1.5 eV (tetrahedral ones mostly within 0.3), copper and silver halides, and wide-gap ionic crystals, though there it stays too narrow. Narrower gaps were too wide, and transition-metal oxides' by up to 3 eV. The DFT code gives the levels and the moments, and our own scripts find the band edges among them.", "caveats": ["The authors of HISS fitted its three parameters partly to the band gaps of a small set of solids, and this crystal may have been among them."]}, "notes": ["The DFT code calculated the crystal as relaxed in r²SCAN, with no atom moved, in HISS, which has exact exchange only at middle range, on PBE: at most 36%, where two electrons are 0.8 Å apart, and none where they meet or are far apart."], "structure": {"cell": {"a": 12.333}, "sites": [["Y", "24c", 0.125, 0, 0.25], ["Sc", "16a", 0, 0, 0], ["Al", "24d", 0.375, 0, 0.25], ["O", "96h", 0.0315, 0.0568, 0.6568]], "relaxed_in": "r²SCAN", "starting_structure": "a calculated one from the Materials Project"}, "values": {"band_gap_by_HISS_in_eV": 7.03, "excess_of_the_least_direct_gap_over_the_band_gap_by_HISS_in_eV": 0}, "notes_on_the_results": {"notes": ["Band gap (HISS): 7.03 eV, direct, at Γ. r²SCAN's own gap is 4.96 eV, and direct."]}, "run_times": {"this_calculation": ["HISS single point with band energies (80 atoms, 2×2×2 k-mesh, bands at 1 k-point): 2.5 min on 32 vCPUs (AMD EPYC)."]}}